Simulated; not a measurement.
{"formula": "LaSe2S", "space_group": "Cmcm", "property": "electric field gradients and quadrupole couplings", "method": {"name": "r²SCAN+rVV10", "program": "dft", "known_error": "In our tests on 74 crystals, 83 quadrupole couplings of various elements lay typically 10% from the measured ones, and within 25% four times in five, though small ones can be far off."}, "notes": ["The gradients are for atoms at rest. Vzz is the tensor's principal value of largest size. A coupling is the size of eQVzz/h, for the isotope's tabulated quadrupole moment Q (Stone, IAEA, INDC(NDS)-0833, 2021). A site's number counts its element's sites in the structure's order."], "caution": "Some of these results are doubtful; see the notes after them.", "structure": {"cell": {"a": 3.948, "b": 24.65, "c": 3.972}, "sites": [["La", "4c", 0, 0.1741, 0.25], ["Se", "4c", 0, 0.5716, 0.25], ["Se", "4c", 0, 0.9284, 0.25], ["S", "4c", 0, 0.2956, 0.25]], "relaxed_in": "r²SCAN+rVV10", "starting_structure": "a calculated one from the Alexandria database"}, "values": {"sites": {"La": {"Vzz_1e21_V_per_m2": 3.94, "asymmetry": 0.07, "Vzz_axis": "along b (towards a neighbouring S)", "isotope": "139La", "quadrupole_coupling_size_MHz": 19.6, "highest_NQR_line_MHz": 4.2}, "Se1": {"Vzz_1e21_V_per_m2": -48.1, "asymmetry": 0.09}, "Se2": {"Vzz_1e21_V_per_m2": -48.1, "asymmetry": 0.08}, "S": {"Vzz_1e21_V_per_m2": -1.59, "asymmetry": 0.07, "isotope": "33S", "quadrupole_coupling_size_MHz": 2.67, "highest_NQR_line_MHz": 1.34}}}, "ground_state": {"method": "r²SCAN+rVV10", "program": "dft", "energy_above_hull_meV_per_atom": 38, "magnetic_order": "none"}, "notes_on_the_results": {"notes": ["At Se1, Se2 and S, a coarser mesh of k-points may change the gradient by up to a quarter, or by 0.04 × 10²¹ V/m² where it is small."]}, "run_times": {"this_property": ["r²SCAN+rVV10 single point with electric field gradients, 2 runs (8 atoms): 14 s (1,040 k-points) and 21 s (2,520 k-points) on 16 vCPUs (AMD EPYC)."]}}